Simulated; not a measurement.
{"formula": "Fr2YCuCl6", "space_group": "Fm-3m", "property": "electric field gradients and quadrupole couplings", "method": {"name": "r²SCAN+rVV10", "program": "dft", "known_error": "In our tests on 74 crystals, 83 quadrupole couplings of various elements lay typically 10% from the measured ones, and within 25% four times in five, though small ones can be far off."}, "notes": ["The gradients are for atoms at rest. Vzz is the tensor's principal value of largest size. A coupling is the size of eQVzz/h, for the isotope's tabulated quadrupole moment Q (Stone, IAEA, INDC(NDS)-0833, 2021).", "The values leave out spin–orbit coupling.", "The remaining notes are on the crystal's structure and ground state.", "Nearly all the compounds of Fr from which the hull is built are copies of like elements' compounds, so a missing competing phase is likelier than usual.", "r²SCAN binds monovalent Cu in halides too weakly against divalent Cu and the metal, by 0.3 to 0.5 eV for each Cu atom in our tests against measurement. So it makes the real CuCl, CuBr and CuI unstable, and halides with less Cu too stable.", "r²SCAN+rVV10 puts Cu's and Ag's filled d levels too high, so such a compound's gap is typically 1 to 2 eV too narrow, and can close."], "structure": {"cell": {"a": 10.385}, "sites": [["Fr", "8c", 0.25, 0.25, 0.25], ["Y", "4a", 0, 0, 0], ["Cu", "4b", 0.5, 0.5, 0.5], ["Cl", "24e", 0.254, 0, 0]], "relaxed_in": "r²SCAN+rVV10", "starting_structure": "a guess, made by putting other elements into another crystal's structure, with its cell estimated from like compounds, by learned potentials and a fit to DFT's volumes"}, "values": {"sites": {"Fr": {"Vzz_1e21_V_per_m2": 0.0}, "Y": {"Vzz_1e21_V_per_m2": 0.0}, "Cu": {"Vzz_1e21_V_per_m2": 0.0}, "Cl": {"Vzz_1e21_V_per_m2": 6.84, "asymmetry": 0.0, "Vzz_axis": "along ⟨100⟩ (along its bonds to Cu and Y)", "isotope": "35Cl", "quadrupole_coupling_size_MHz": 13.5, "highest_NQR_line_MHz": 6.76}}}, "ground_state": {"method": "r²SCAN+rVV10", "program": "dft", "energy_above_hull_meV_per_atom": 19, "magnetic_order": "none"}, "notes_on_the_results": {"notes": ["Among the atoms of Cl, Vzz lies along 3 different directions.", "By Löwdin's projections, Cl's p orbital along the axis of Vzz holds 1.79 electrons, and the two across it 1.90 each on average. These counts move charge from anions to cations, so they compare only between sites with like neighbours, and to about 0.03 electron. In our tests an imbalance of under 0.2 electron followed the gradient poorly."]}, "run_times": {"this_property": ["r²SCAN+rVV10 single point with electric field gradients (10 atoms, 5×5×5 k-mesh): 24 s on 4 vCPUs (Intel Xeon).", "r²SCAN+rVV10 single point (10 atoms, 5×5×5 k-mesh): 28 s on 4 vCPUs (Intel Xeon).", "Together these used 3.5 vCPU-minutes."]}}